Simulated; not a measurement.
{"formula": "Ag3Sn2GeTe6", "space_group": "C2/m", "property": "plasma frequency and Fermi velocity", "method": {"name": "r²SCAN+rVV10", "program": "The DFT code and BoltzTraP2 26.3.1", "known_error": "In our tests on 28 metals, its plasma frequencies missed the measured ones by 13% in the median and were mostly too high, most of all in the magnets Fe and FeSn, at 1.7 and 2.6 times the measured."}, "notes": ["BoltzTraP2 interpolated the bands from 3979 irreducible k-points. The sums over the Fermi surface are at 300 K, without spin–orbit coupling. The plasma frequency is Drude's, unscreened. All electrons are taken to have one mean free path λ, which isn't calculated. Correlations that make electrons heavier are left out."], "values": {"plasma_frequency_eV": 3.96, "rms_fermi_velocity_1e5_m_per_s": 8.29, "resistivity_times_mean_free_path_1e-16_ohm_m2": 27.3, "lowest_plasma_frequency_eV": 3.38, "highest_plasma_frequency_eV": 4.38, "resistivity_times_mean_free_path_along_best_axis_1e-16_ohm_m2": 22.9, "resistivity_times_mean_free_path_along_worst_axis_1e-16_ohm_m2": 35.7}, "structure": {"cell": {"a": 18.38, "b": 4.206, "c": 8.443, "beta": 103.51}, "sites": [["Ag", "2a", 0, 0, 0], ["Ag", "4i", 0.331, 0, 0.6656], ["Sn", "4i", 0.3358, 0, 0.1701], ["Ge", "2c", 0, 0, 0.5], ["Te", "4i", 0.1647, 0, 0.089], ["Te", "4i", 0.1652, 0, 0.5749], ["Te", "4i", 0.4968, 0, 0.7455]], "relaxed_in": "r²SCAN+rVV10", "starting_structure": "a calculated one from the Alexandria database"}, "ground_state": {"method": "r²SCAN+rVV10", "program": "dft", "energy_above_hull_meV_per_atom": 8, "magnetic_order": "none"}, "notes_on_the_results": {"notes": ["The plasma frequency is 4.38 eV along b, 4.05 normal to the ab plane and 3.38 along a, with a root mean square of 3.96. On their own k-mesh, these sums have 0.23 states per eV and atom at the Fermi level.", "The resistivity times λ is 22.9 × 10⁻¹⁶ Ω m² along b, 26.1 normal to the ab plane and 35.7 along a, with a harmonic mean of 27.3."]}, "run_times": {"this_property": ["r²SCAN+rVV10 single point with band energies, 13 runs (12 atoms, 160 k-points): from 15 s (bands at 80 k-points) to 67 s (bands at 995 k-points) on 16 vCPUs (AMD EPYC), summing to 8.9 min.", "BoltzTraP2, band interpolation and Boltzmann transport, 4 runs (12 atoms, 6 bands): from 6 s (80 irreducible k-points) to 15 s (1,453 irreducible k-points) on 4 vCPUs (AMD EPYC), summing to 35 s.", "BoltzTraP2, band interpolation and Boltzmann transport (12 atoms, 6 bands, 3,979 irreducible k-points): 38 s on 32 vCPUs (AMD EPYC).", "Together these used 2.8 vCPU-hours."]}}